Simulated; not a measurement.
{"material": "amorphous ZrSiO₄", "defect": "interstitial O", "method": "These results are calculated by density functional theory, in the hybrid HSE06 unless a key names another functional. The film is modelled by 6 periodic cells, with no surface, which were chosen from 8 for a low energy, a wide gap and few dangling bonds. First the learned potential PET-MAD-S 1.6 quenched them from the melt at about 70 K/ps, with springs to keep hot anions from pairing. r²SCAN then aged each by keeping whichever of over 100 local disturbances lowered it, and r²SCAN+rVV10 relaxed it to zero stress. Plain r²SCAN then relaxed its atoms once more. Each site is a random hollow of a cell. The film only relaxes about the defect, and isn't melted or annealed with it. The search can move the defect by a bond or more, and to another place at each charge. Our plane-wave PAW DFT code relaxed each charge at fixed volume and spin, first in r²SCAN (500 eV) from distorted starts and from the neighbouring charges' structures, and then in HSE06 (450 eV) from the best of those, at Γ. Spin–orbit coupling and zero-point motion are left out. Charged cells have Kumagai and Oba's correction, and vertical levels that of Gake et al., both in our own code, with the film's dielectric constants from perturbation theory in r²SCAN, at Γ in one to three of its cells.", "known_error": "In our tests, mostly on vacancies, H and main-group guests in oxides and nitrides, a site's thermodynamic level in HSE06 moved by 0.05 eV in VASP at the same structures (root mean square), by 0.2 in a cell four times as large, and by 0.2 with 60% more starts, which moved a mean of six sites by 0.1. Most hardly moved, and a few by 1 eV or more. Those starts moved HSE06's vertical levels by 0.4 eV, and formation energies in both HSE06 and r²SCAN by 0.2, apart from two sites in Si₃N₄. Where we compared them, HSE06's gaps of such cells lay from about 1.5 eV under measured ones (SiO₂ and AlN) to about 1 over (Nb₂O₅), so whether a level near an edge is in a real film's gap isn't settled.", "check_against_measurements": "In HSE06, eleven vertical levels in amorphous oxides were 0.9 eV from measured absorption, photoemission and detrapping energies (root mean square), which misses our bar of 0.6, though an absorption also has the attraction that these leave out. The error in a change was 1.2 eV, against 2.1 for predicting none. HSE06's thermodynamic levels in two silicate glasses failed against redox potentials in melts: under 80% of pairs were in order, and changes were worse than predicting none. A melt compensates each charge and these cells don't, and the errors follow the defect's charge, by about 1 eV for each unit.", "definitions": "A level is the Fermi level at which two relaxed charges are equal in energy, whatever barrier lies between them. A vertical level keeps the atoms of its first charge, and has no attraction between electron and hole. Each method's edges are its own highest filled and lowest empty levels of the same cell with nothing added. They can be tail states, and they and the film's own traps can lie on the miscoordinated atoms that a fast quench leaves. U is the level at which a charge gains an electron less that at which it loses one. It is given only at sites where every carrier is on or beside the defect, so its mean needn't be the difference of the mean levels. A carrier counts as spread if under about half of it lies in a sphere of 15 atoms' volume. So small a cell can't hold a shallow, hydrogen-like state. A state with no unpaired electron is spin-restricted. Each method has its own state of each charge, which is the lowest that it found, except that one with a spread carrier has to be 0.7 eV lower to count, and one with a carrier trapped elsewhere 0.5 eV. Charges that weren't tried can be lower, as the film itself can trap further carriers. A bond is any contact within 0.45 Å of the covalent radii's sum that no third atom bridges at over 80°. Formation energies have the Fermi level at the method's own valence edge, and exchange atoms with O₂ molecules. They leave out what the glass itself gained, where undoing the defect shows a gain.", "charges_tried": ["+1", "0", "−1", "−2"], "sites": 6, "levels": [{"charges": "+1/0", "above_valence_edge_in_hse06_ev": {"mean": 1.3, "standard_deviation": 0.2, "sites": 6}, "below_conduction_edge_in_hse06_ev": {"mean": 4.26, "standard_deviation": 0.2, "sites": 6}, "above_valence_edge_by_site_in_hse06_ev": [1.27, 1.32, 1.3, 1.21, 1.07, 1.66], "above_valence_edge_in_r2scan_ev": {"mean": 0.5, "standard_deviation": 0.22, "sites": 6}}, {"charges": "0/−1", "above_valence_edge_in_hse06_ev": {"mean": 2.75, "standard_deviation": 0.21, "sites": 6}, "below_conduction_edge_in_hse06_ev": {"mean": 2.82, "standard_deviation": 0.14, "sites": 6}, "above_valence_edge_by_site_in_hse06_ev": [2.82, 2.77, 2.82, 2.36, 3.0, 2.71], "above_valence_edge_in_r2scan_ev": {"mean": 1.68, "standard_deviation": 0.2, "sites": 6}}, {"charges": "−1/−2", "above_valence_edge_in_hse06_ev": {"mean": 1.55, "standard_deviation": 0.49, "sites": 6}, "below_conduction_edge_in_hse06_ev": {"mean": 4.01, "standard_deviation": 0.43, "sites": 6}, "above_valence_edge_by_site_in_hse06_ev": [2.02, 0.88, 1.8, 1.38, 1.15, 2.09], "above_valence_edge_in_r2scan_ev": {"mean": 0.81, "standard_deviation": 0.44, "sites": 6}}, {"charges": "0/−2", "above_valence_edge_in_hse06_ev": {"mean": 2.15, "standard_deviation": 0.26, "sites": 6}, "below_conduction_edge_in_hse06_ev": {"mean": 3.42, "standard_deviation": 0.17, "sites": 6}, "above_valence_edge_by_site_in_hse06_ev": [2.42, 1.83, 2.31, 1.87, 2.08, 2.4], "above_valence_edge_in_r2scan_ev": {"mean": 1.24, "standard_deviation": 0.28, "sites": 6}}], "vertical_levels": [{"from_charge": "+1", "to_charge": "0", "above_valence_edge_in_hse06_ev": {"mean": 3.56, "standard_deviation": 0.39, "sites": 6}, "below_conduction_edge_in_hse06_ev": {"mean": 2.0, "standard_deviation": 0.32, "sites": 6}, "above_valence_edge_by_site_in_hse06_ev": [3.72, 3.57, 3.32, 3.12, 3.4, 4.24]}, {"from_charge": "0", "to_charge": "+1", "above_valence_edge_in_hse06_ev": {"mean": -0.16, "sites": 1}, "below_conduction_edge_in_hse06_ev": {"mean": 5.77, "sites": 1}, "above_valence_edge_by_site_in_hse06_ev": [null, null, -0.16, null, null, null], "notes_on_hse06": ["At 5 of the 6 sites there is no value, as a carrier lay away from the defect, the orbital nearest the gap wasn't the defect's, the changed state wasn't found on it, or a calculation failed. The mean leaves such sites out.", "At 1 of the 6 sites it lies within the valence band."]}, {"from_charge": "−1", "to_charge": "0", "above_valence_edge_in_hse06_ev": {"mean": 0.06, "sites": 1}, "below_conduction_edge_in_hse06_ev": {"mean": 5.59, "sites": 1}, "above_valence_edge_by_site_in_hse06_ev": [0.06, null, null, null, null, null], "notes_on_hse06": ["At 5 of the 6 sites there is no value, as a carrier lay away from the defect, the orbital nearest the gap wasn't the defect's, the changed state wasn't found on it, or a calculation failed. The mean leaves such sites out."]}, {"from_charge": "−1", "to_charge": "−2", "above_valence_edge_in_hse06_ev": {"mean": 3.84, "standard_deviation": 0.5, "sites": 6}, "below_conduction_edge_in_hse06_ev": {"mean": 1.73, "standard_deviation": 0.49, "sites": 6}, "above_valence_edge_by_site_in_hse06_ev": [4.42, 3.02, 3.7, 4.09, 3.63, 4.17]}, {"from_charge": "−2", "to_charge": "−1", "above_valence_edge_in_hse06_ev": {"mean": 0.49, "standard_deviation": 0.08, "sites": 2}, "below_conduction_edge_in_hse06_ev": {"mean": 5.18, "standard_deviation": 0.09, "sites": 2}, "above_valence_edge_by_site_in_hse06_ev": [0.54, null, null, null, null, 0.43], "notes_on_hse06": ["At 4 of the 6 sites there is no value, as a carrier lay away from the defect, the orbital nearest the gap wasn't the defect's, the changed state wasn't found on it, or a calculation failed. The mean leaves such sites out."]}], "u_by_charge_in_hse06_ev": {"0": {"mean": 1.44, "standard_deviation": 0.32, "sites": 6}, "−1": {"mean": -1.19, "standard_deviation": 0.54, "sites": 6}}, "states_in_hse06": [{"charge": "+1", "sites_by_where_its_carriers_lie": {"on or beside the defect": 6}, "sites_where_it_is_the_lowest_of_the_charges_tried_somewhere_in_the_gap": 6, "sites_by_unpaired_electrons": {"1": 6}, "sites_by_element_with_most_spin": {"O": 6}, "sites_with_a_new_bond_between_anions": {"O–O": 6}, "formation_energy_in_hse06_ev": {"mean": -0.35, "standard_deviation": 0.36, "sites": 6}, "formation_energy_in_r2scan_ev": {"mean": 0.3, "standard_deviation": 0.38, "sites": 6}}, {"charge": "0", "sites_by_where_its_carriers_lie": {"on or beside the defect": 6}, "sites_where_it_is_the_lowest_of_the_charges_tried_somewhere_in_the_gap": 6, "sites_by_unpaired_electrons": {"0": 6}, "sites_with_a_new_bond_between_anions": {"O–O": 6}, "formation_energy_in_hse06_ev": {"mean": 0.95, "standard_deviation": 0.21, "sites": 6}, "formation_energy_in_r2scan_ev": {"mean": 0.8, "standard_deviation": 0.19, "sites": 6}}, {"charge": "−1", "sites_by_where_its_carriers_lie": {"on or beside the defect": 6}, "sites_where_it_is_the_lowest_of_the_charges_tried_somewhere_in_the_gap": 0, "sites_by_unpaired_electrons": {"1": 6}, "sites_by_element_with_most_spin": {"O": 6}, "formation_energy_in_hse06_ev": {"mean": 3.7, "standard_deviation": 0.19, "sites": 6}, "formation_energy_in_r2scan_ev": {"mean": 2.48, "standard_deviation": 0.18, "sites": 6}}, {"charge": "−2", "sites_where_it_is_the_lowest_of_the_charges_tried_somewhere_in_the_gap": 6, "sites_by_unpaired_electrons": {"0": 6}, "formation_energy_in_hse06_ev": {"mean": 5.25, "standard_deviation": 0.42, "sites": 6}, "formation_energy_in_r2scan_ev": {"mean": 3.28, "standard_deviation": 0.44, "sites": 6}}], "film": {"cells": 6, "atoms_in_a_cell": {"O": 72, "Si": 18, "Zr": 18}, "atoms_of_all_its_cells_by_number_of_bonds_in_r2scan": {"O": {"2": 202, "3": 216, "4": 14}, "Si": {"4": 105, "5": 3}, "Zr": {"5": 14, "6": 57, "7": 35, "8": 2}}, "density_in_r2scan_rvv10_g_per_cm3": 3.78, "static_dielectric_constant_in_r2scan": 10.42, "electronic_dielectric_constant_in_r2scan": 3.32, "gap_in_hse06_ev": 5.57, "gap_in_r2scan_ev": 4.33, "cells_found_to_trap_one_hole_stably_with_nothing_added_in_hse06": "6 of 6", "level_of_that_hole_above_valence_edge_in_hse06_ev": {"mean": 0.85, "standard_deviation": 0.1, "sites": 6}, "cells_found_to_trap_one_electron_stably_with_nothing_added_in_hse06": "6 of 6", "level_of_that_electron_above_valence_edge_in_hse06_ev": {"mean": 5.01, "standard_deviation": 0.16, "sites": 6}}, "run_times": ["a batch of r²SCAN relaxations in our DFT code, 178 runs (108 to 109 atoms): 12 to 1,707 s each on 16 vCPUs (AMD EPYC, Intel Xeon).", "a batch of HSE06 relaxations in our DFT code, 51 runs (2 to 109 atoms): 22 to 443 s each on 16 vCPUs (AMD EPYC).", "a batch of HSE06 single points in our DFT code, 6 runs (109 atoms): 65 to 465 s each on 16 vCPUs (AMD EPYC)."]}